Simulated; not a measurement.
{"formula": "ZnMnGa4S8", "space_group": "C2", "property": "lattice thermal conductivity", "of": {"temperature_K": 600}, "method": {"name": "the phonons' Boltzmann equation with three-phonon, four-phonon and isotope scattering but none by spins, and wave-like tunnelling between branches, on forces from r²SCAN", "program": "The DFT code, phono3py 4.13 and FourPhonon 1.3, with our own scripts for the force constants", "known_error": "In our test of r²SCAN near 300 K on 44 crystals that are bonded in three dimensions, it lay typically 13% above single crystals' measured values and 50% above polycrystals', and one in ten was off by a factor of 2. None of those was a metal or a magnet, or held hydrogen."}, "notes": ["The crystal is taken as perfectly ordered, and any mixing of its elements on one kind of site, as in a solid solution, would usually lower the conductivity, and greatly if their masses differ widely.", "The conductivity is a mean over directions, for the perfect lattice as it is at 0 K, whether or not that survives to this temperature.", "The force constants were fitted to the forces in 70 randomly displaced supercells, with Born charges found by perturbation theory with PBEsol+U, on the crystal as relaxed in that, with a U of 3.9 eV on Mn.", "The strongest bonds set the cubic forces' share, which says little of a loosely held atom.", "The carriers' medians are weighted by the heat that each mode carries, and that of the free path needn't be the product of the other two. These medians follow whichever modes still carry the heat, so more scattering can raise them.", "Branches are counted from the lowest at each wavevector.", "The phonons' mesh has 490 wavevectors, and a listed mode's share of the heat is that of all its equivalent wavevectors together. The modes nearest Γ also stand for the longer waves that the mesh misses, so their shares, and those of the lowest frequencies, depend on the mesh. The four-phonon rates are sampled at random, so the lifetime and share of a mode that is scattered mostly that way can be far off.", "Tunnelling between branches is in the conductivity, and is left out of the shares of the heat and of the medians.", "An element's sites are numbered in the order in which the structure lists them.", "The heat capacity and the diffusivity too are the vibrations' alone.", "Wavevectors q are in the reciprocal axes of the conventional cell.", "The remaining notes are on the crystal's structure and ground state.", "r²SCAN can choose the wrong magnetic order, or give one to a crystal that really has none."], "caution": "The crystal's structure or ground state is in some doubt; see the notes after the results.", "values": {"conductivity_W_per_m_K": 4.9, "conductivity_by_axis_W_per_m_K": {"a": 4.4, "b": 6.2, "c": 4.0}, "isotopically_pure_conductivity_W_per_m_K": 4.9, "conductivity_in_100_nm_grains_W_per_m_K": 2.9, "conductivity_by_axis_within_one_100_nm_grain_W_per_m_K": {"a": 2.6, "b": 3.7, "c": 2.4}, "frequency_below_which_heat_is_carried_in_100_nm_grains_cm-1": {"50%": 55, "90%": 92}, "percent_of_heat_by_the_lowest_three_branches_in_100_nm_grains": 73, "lattice_thermal_diffusivity_mm2_per_s": 2.6, "isochoric_heat_capacity_MJ_per_m3_K": 1.88, "heat_carriers": {"median_free_path_nm": 58, "median_speed_km_per_s": 2.7, "median_lifetime_ps": 21, "percent_of_heat_capacity_that_carries_half_the_heat": 0.85}, "frequency_below_which_heat_is_carried_cm-1": {"50%": 47, "90%": 83}, "percent_of_heat_by_frequency_cm-1": {"0 to 20": 4, "20 to 30": 22, "30 to 40": 13, "40 to 50": 14, "50 to 60": 18, "60 to 70": 12, "70 to 80": 6, "80 to 90": 4, "90 to 100": 2, "over 100": 4}, "percent_of_heat_by_branch": {"1": 29, "2": 26, "3": 27, "4": 8, "5": 2, "6": 2, "7 to 42": 6}, "modes_that_carry_the_most_heat": [{"branch": 3, "at": "q = (0, 1/5, 0)", "equivalent_wavevectors": 2, "frequency_cm-1": 29, "speed_km_per_s": 4.5, "lifetime_ps": 73, "percent_of_heat": 3.4}, {"branch": 3, "at": "q = (1/7, 0, 0)", "equivalent_wavevectors": 2, "frequency_cm-1": 30, "speed_km_per_s": 4.5, "lifetime_ps": 54, "percent_of_heat": 2.4}, {"branch": 3, "at": "q = (0, 0, 1/7)", "equivalent_wavevectors": 2, "frequency_cm-1": 29, "speed_km_per_s": 4.5, "lifetime_ps": 55, "percent_of_heat": 2.4}, {"branch": 3, "at": "q = (0, 1/5, 1/7)", "equivalent_wavevectors": 4, "frequency_cm-1": 46, "speed_km_per_s": 4.9, "lifetime_ps": 26, "percent_of_heat": 2.3}, {"branch": 3, "at": "q = (1/7, 1/5, 0)", "equivalent_wavevectors": 4, "frequency_cm-1": 47, "speed_km_per_s": 4.9, "lifetime_ps": 24, "percent_of_heat": 2.2}, {"branch": 3, "at": "q = (1/7, 1/5, −1/7)", "equivalent_wavevectors": 4, "frequency_cm-1": 52, "speed_km_per_s": 4.5, "lifetime_ps": 25, "percent_of_heat": 1.7}, {"branch": 3, "at": "q = (1/7, 1/5, 1/7)", "equivalent_wavevectors": 4, "frequency_cm-1": 53, "speed_km_per_s": 4.5, "lifetime_ps": 24, "percent_of_heat": 1.6}, {"branch": 1, "at": "q = (0, 1/5, 0)", "equivalent_wavevectors": 2, "frequency_cm-1": 19, "speed_km_per_s": 3.0, "lifetime_ps": 73, "percent_of_heat": 1.5}], "heat_capacity_weighted_anharmonic_linewidth_percent_of_frequency": 2.2, "cubic_forces_at_classical_thermal_displacements_percent_of_harmonic": 26, "four_phonon_percent_of_heat_carrying_phonons_scattering": 17, "tunnelling_percent_of_conductivity": 4}, "structure": {"cell": {"a": 7.604, "b": 10.358, "c": 7.605, "beta": 90.03}, "sites": [["Zn", "2a", 0, 0, 0], ["Mn", "2b", 0, 0.4992, 0.5], ["Ga", "2a", 0, 0.4989, 0], ["Ga", "2b", 0, 1.0004, 0.5], ["Ga", "4c", 0.2493, 0.2497, 0.7534], ["S", "4c", 0.001, 0.8708, 0.7453], ["S", "4c", 0.0039, 0.3673, 0.2401], ["S", "4c", 0.241, 0.1322, 0.4994], ["S", "4c", 0.2445, 0.6283, 0.9959]], "relaxed_in": "r²SCAN", "starting_structure": "a guess, made by putting other elements into another crystal's structure, and relaxing or resizing it with learned potentials"}, "ground_state": {"method": "r²SCAN", "program": "dft", "energy_above_hull_meV_per_atom": 1, "magnetic_order": "antiferromagnetic"}, "notes_on_the_results": {"notes": ["The forces are those of the antiferromagnetic state that was calculated, at 0 K. Its spins then have less symmetry than the crystal, so the fit averages the force constants over their domains, and misses the harmonic forces by 0.7%. Heat that the spins carry is left out, and so is their scattering of phonons. That scattering would lower the lattice's part, above all where the spins are disordered. In our test at 300 K, MnF₂, MnO and MnTe, and NiO and Fe₂O₃ with a U, came out at 0.7 to 1.4 times their measured conductivities, but Cr₂O₃ at 3.4 times.", "The conductivity would be 21% higher without four-phonon scattering, and unchanged in the relaxation-time approximation.", "Our own correction for the longest sound waves, which phono3py's mesh samples poorly, gives 14% of the conductivity.", "The grains' walls are taken to scatter every phonon. The conductivity in grains includes 0.18 W/(m K) of tunnelling, which was calculated again with the walls' scattering added to the modes' widths. The values by axis within one grain include tunnelling.", "Tunnelling isn't calculated again for the mean values without four-phonon scattering and with one isotope of each element, but is held at 0.17 W/(m K).", "By the fitted force constants, the lowest optical mode at Γ is 62 cm⁻¹, with 47% of its kinetic energy on Ga (29% on Ga3), 30% on S (11% on S2 and 10% on S1), 12% on Zn and 11% on Mn; and the lowest mode of the waves that double the cell, at q = (0, 0, 1/2), is 41 cm⁻¹, moving the atoms mostly along a, with 45% of its kinetic energy on Ga (23% on Ga3 and 19% on Ga1), 34% on S (16% on S4) and 19% on Zn. A mode can be low because its atoms are heavy, so these shares needn't show which atom is held most loosely.", "A separate calculation of its harmonic spectrum, by frozen waves, found no imaginary mode at its own wavevectors.", "The remaining notes are on the crystal's structure and ground state.", "Without a U, the gap in r²SCAN of a compound with moments on an open d shell can be several times too narrow."]}, "run_times": {"this_property": ["Drawing of randomly displaced supercells: 3 s on 4 vCPUs (Intel Xeon).", "r²SCAN single point, 74 runs (spin-polarised): from 24 s (84 atoms, 4 k-points) to 4.1 min (140 atoms, 2×2×2 k-mesh) on 16 vCPUs, summing to 82 min.", "PBEsol+U single point, 2 runs (28 atoms, spin-polarised): 22 s (20 k-points) and 63 s (84 k-points) on 16 vCPUs (Intel Xeon).", "PBEsol+U relaxation (28 atoms, 20 k-points, spin-polarised, 5 steps): 39 s on 16 vCPUs (Intel Xeon).", "PBEsol+U single point with band energies, 2 runs (28 atoms, 84 k-points, spin-polarised): 62 s (bands at 7 k-points) and 1.8 min (bands at 84 k-points) on 16 vCPUs (Intel Xeon).", "PBEsol+U DFPT permittivity and Born charges with their ground state (28 atoms, 36 k-points, further k-points of its own for the field's response, spin-polarised): 4.2 min on 16 vCPUs (Intel Xeon).", "phono3py and FourPhonon, phonon Boltzmann transport with three-phonon scattering and randomly sampled four-phonon processes, after a fit of force constants to given forces (14 atoms, 490 three-phonon q-points): 7.3 min on 16 vCPUs (AMD EPYC).", "Together these used 26 vCPU-hours."]}}